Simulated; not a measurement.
{"formula": "RbLiMnSe2", "space_group": "I-4m2", "property": "relaxed structure and formation energy", "method": {"name": "r²SCAN+rVV10", "program": "dft", "known_error": "On compounds with a large volume per atom in our tests, it missed measured formation enthalpies by 0.06 eV per atom and volumes by 1.7% on average. Its competing phases and elements may have used any of our builds. Put on one zero, their energies agreed within 0.13 meV per atom in nine of ten, but about one magnetic run in fifty ended in another state."}, "notes": ["A learned potential took the relaxation's first steps, and DFT finished it. No distortion of lower symmetry was looked for, except any that an order of spins or orbitals brings, so the crystal may be unstable against one.", "The hull is built from a list of measured and predicted phases of these elements, in the same method. Most of those were relaxed by a learned potential and then loosely by DFT, which in a few left the potential's cell as it was.", "In our tests the cohesive energies of 22 transition metals missed by 0.4 eV per atom on average, and a compound carries its elements' errors in proportion.", "Our list of phases has no other structure of this formula, so none was compared.", "Its gap is called direct or indirect in the zone of the magnetic cell, which is twice as large as the crystal's primitive cell and folds its bands.", "Without a U, the gap in r²SCAN+rVV10 of a compound with moments on an open d shell can be several times too narrow.", "r²SCAN+rVV10 can choose the wrong magnetic order, or give one to a crystal that really has none."], "structure": {"cell": {"a": 4.207, "c": 13.938}, "sites": [["Rb", "2a", 0, 0, 0], ["Li", "2c", 0, 0.5, 0.25], ["Mn", "2d", 0, 0.5, 0.75], ["Se", "4e", 0, 0, 0.3521]], "relaxed_in": "r²SCAN+rVV10", "before_relaxation": {"source": "a calculated one, made by putting other elements into a structure from the Materials Project or the Crystallography Open Database and relaxing it with the learned potential PET-OMat", "space_group": "I-4m2", "cell": {"a": 4.302, "c": 14.144}, "sites": [["Rb", "2a", 0, 0, 0], ["Li", "2c", 0, 0.5, 0.25], ["Mn", "2d", 0, 0.5, 0.75], ["Se", "4e", 0, 0, 0.3498]]}}, "values": {"formation_energy_eV_per_atom": -1.312, "energy_above_hull_meV_per_atom": 0, "cohesive_energy_eV_per_atom": 3.58, "band_gap_eV": 2.31, "gap_is_direct": false, "least_direct_gap_eV": 2.62, "density_g_per_cm3": 4.11, "volume_Å3_per_atom": 24.67, "magnetic_order": "antiferromagnetic", "kind_of_order_is_decided_in_this_method": true, "net_moment_μB_per_formula_unit": 0.0, "dimensions_of_bonding": 3, "is_polar": false, "nearest_neighbours_Å": {"Li–Se": 2.54, "Mn–Se": 2.54, "Rb–Se": 3.62}, "neighbours": {"Rb": "8 Se at 3.62 Å [RbSe₈ cube]", "Li": "4 Se at 2.54 Å and 4 Mn at 2.97 Å [LiSe₄ tetrahedron]", "Mn": "4 Se at 2.54 Å and 4 Li at 2.97 Å [MnSe₄ tetrahedron]", "Se": "2 Li at 2.54 Å, 2 Mn at 2.54 Å and 4 Rb at 3.62 Å"}, "lowest_mixture_of_other_formulas": [{"formula": "Rb2Mn3Se4", "space_group": "Ibam", "share_of_atoms": 0.45, "formation_energy_eV_per_atom": -1.199, "structure_is_from": "the Materials Project"}, {"formula": "Li2Se", "space_group": "Fm-3m", "share_of_atoms": 0.3, "formation_energy_eV_per_atom": -1.42, "structure_is_from": "the Materials Project"}, {"formula": "Rb2MnSe2", "space_group": "Ibam", "share_of_atoms": 0.25, "formation_energy_eV_per_atom": -1.282, "structure_is_from": "the Materials Project"}], "energy_above_that_mixture_meV_per_atom": -26}, "notes_on_the_results": {"notes": ["Through its 4 Se, Li shares edges with 4 Mn, and corners with 4 Li (Li–Se–Li 112°). Through its 4 Se, Mn shares edges with 4 Li, and corners with 4 Mn (Mn–Se–Mn 112°). That count leaves out Rb.", "The formation energy is relative to bcc Rb, bcc Li, antiferromagnetic δ-Mn (lower in r²SCAN+rVV10 than its usual form) and trigonal Se.", "The relaxed crystal is itself among the listed phases, one built by analogy with a form of RbLiMnS₂."]}, "run_times": {"relaxation_and_ground_state": ["The learned potential PET-OMat, first guess at the structure, which DFT may not use (5 atoms): 8 s on 4 vCPUs (AMD EPYC).", "r²SCAN+rVV10 single point, 9 runs (spin-polarised): from 5 s (5 atoms, 75 k-points, light settings) to 18 s (5 atoms, 400 k-points) on 4 vCPUs, summing to 87 s.", "r²SCAN+rVV10 relaxation (5 atoms, 64 k-points, spin-polarised, 5 steps): 7 s on 4 vCPUs (AMD EPYC).", "r²SCAN+rVV10 relaxation (10 atoms, 36 k-points, spin-polarised, 5 steps): 10 s on 16 vCPUs (AMD EPYC).", "r²SCAN+rVV10 single point with band energies, 3 runs (10 atoms, 160 k-points, spin-polarised): from 17 s (bands at 7 k-points) to 48 s (bands at 63 k-points) on 4 vCPUs, summing to 96 s.", "Together these used 16 vCPU-minutes."]}}